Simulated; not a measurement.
{"formula": "TlHF2", "space_group": "I4/mcm", "property": "refractive index and optical absorption", "method": {"name": "r²SCAN by independent particles, moved to HSE06's gap, without excitons, local fields, phonons or spin–orbit coupling", "program": "dft", "known_error": "In our tests on 54 crystals with direct gaps over 1.2 eV, it missed the refractive index measured below the gap by 3% on average, while Abbe numbers were about a quarter too high, and absorption near the edge was often only half the measured."}, "notes": ["If p, d or f levels of Tl form a band edge, spin–orbit coupling mixes them, which can brighten a weak or forbidden transition, though not one that parity forbids, and can shrink the spread between polarisations.", "The onsets share the error of HSE06's gap. In our tests on ten halides of Tl or Pb, HSE06 without spin–orbit coupling missed the measured gap by 0.3 eV on average, either way.", "In our tests on five halides of Tl or Pb, HSE06's gap with the coupling was 0.4 to 1.0 eV narrower than the measured one.", "Coordinates of k are in the reciprocal axes of the conventional cell.", "The remaining notes are on the crystal's structure and ground state.", "Without spin–orbit coupling, the gap in r²SCAN of a halide of Tl or Pb is typically about 10% too narrow.", "With spin–orbit coupling a gap in r²SCAN is usually too narrow, so it needn't be nearer the real one than the gap without."], "caution": "Some of these results are doubtful; see the notes after them.", "values": {"refractive_index_at_long_wavelengths": 1.76, "electronic_permittivity": 3.09, "refractive_index_at_589_nm": 1.79, "refractive_index_at_589_nm_by_polarisation": {"across c": 1.78, "along c": 1.82}, "birefringence_at_long_wavelengths": 0.032, "birefringence_at_589_nm": 0.04, "abbe_number": 29, "onset_of_direct_absorption_at_1_per_μm_eV": 4.84, "onset_above_band_gap_eV": 0.24, "onset_of_direct_absorption_at_10_per_μm_eV": 5.42, "direct_absorption_at_589_nm_per_μm": 0, "efficiency_of_an_ideal_solar_cell_0.5_μm_thick_by_direct_absorption_percent": 0.0}, "structure": {"cell": {"a": 5.827, "c": 7.2}, "sites": [["Tl", "4a", 0, 0, 0.25], ["H", "4d", 0, 0.5, 0], ["F", "8h", 0.1382, 0.6382, 0]], "relaxed_in": "r²SCAN", "starting_structure": "a calculated one, made by putting other elements into a structure from the Materials Project or the Crystallography Open Database and relaxing it with the learned potential PET-OMat"}, "ground_state": {"method": "r²SCAN", "program": "dft", "energy_above_hull_meV_per_atom": 0, "magnetic_order": "none"}, "notes_on_the_results": {"notes": ["Every transition is moved up by 0.67 eV, which makes the least direct gap 4.69 eV, as in HSE06. The band gap in HSE06 is 4.61 eV, and without phonons nothing is absorbed between the two.", "The transition across r²SCAN's least direct gap, at the zone-boundary point k = (0, 0, 1), is forbidden or nearly so: its Kane energy 2|p|²/m is under 0.01 eV. The first transition at that point whose mean Kane energy is 1 eV or more lies 0.14 eV higher.", "Some polarisation reaches 1 per μm at 4.82 eV, and at 5.41 eV all of them do, a spread of 0.58 eV. By axis, it is first reached at 5.41 eV across c and 4.82 eV along c.", "Up to 12 eV, the mean ε₂, smoothed by 0.1 eV, has a peak of 3.6 at 7.5 eV.", "Spin–orbit coupling, which is left out, narrows the least direct gap by 0.22 eV, and may move the onsets by as much."]}, "run_times": {"this_property": ["HSE06 single point with band energies (8 atoms, 75 k-points, bands at 2 k-points): 8 s on 16 vCPUs (Intel Xeon).", "r²SCAN single point with independent-particle optics (8 atoms, 5×5×5 k-mesh, 55 bands, k·p interpolation between the k-points): 28 s on 4 vCPUs (Intel Xeon).", "r²SCAN single point with independent-particle optics (8 atoms, 5×5×5 k-mesh, 1 k-point for the optics, 15 empty bands): 9 s on 4 vCPUs (Intel Xeon).", "Together these used 4.6 vCPU-minutes."]}}